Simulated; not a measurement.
{"formula": "TlZnInS3", "space_group": "P2_1/m", "property": "spin–orbit splittings at the band edges", "method": {"name": "r²SCAN with spin–orbit coupling", "program": "dft", "known_error": "In our tests on 11 semiconductors with no atom heavier than tellurium, r²SCAN's split-off energies were typically 5% under the measured ones (in Carrier and Wei, arXiv:cond-mat/0403409), while its gaps are usually too narrow, and its spin splittings have had only one test against measurement (Sakano et al., arXiv:1205.3005)."}, "notes": ["The bands, and so the gap, were made self-consistent with spin–orbit coupling, with no atom moved.", "The crystal has an inversion, which with time reversal keeps every level twofold, so no band's spins are split.", "Coordinates of k are in the reciprocal axes of the conventional cell.", "The remaining notes are on the crystal's structure and ground state.", "The gap in r²SCAN+rVV10 is typically 20 to 30% too narrow, by our tests."], "structure": {"cell": {"a": 8.521, "b": 3.817, "c": 9.19, "beta": 106.61}, "sites": [["Tl", "2e", 0.2112, 0.25, 0.2379], ["Zn", "2e", 0.0825, 0.25, 0.6075], ["In", "2e", 0.6654, 0.25, 0.1265], ["S", "2e", 0.1228, 0.25, 0.8672], ["S", "2e", 0.5305, 0.25, 0.8359], ["S", "2e", 0.797, 0.25, 0.4632]], "relaxed_in": "r²SCAN+rVV10", "starting_structure": "a calculated one from the Alexandria database"}, "values": {"r²SCAN_gap_without_the_coupling_eV": 1.78, "r²SCAN_gap_with_the_coupling_eV": 1.7, "valence_top_at": "near k = (0.51, 0.11, −0.26)", "conduction_bottom_at": "near k = (0.5, 0.45, 0)", "valence_spin_splitting_meV": 0, "valence_spin_splitting_coefficient_α_eV_Å": 0, "conduction_spin_splitting_meV": 0, "conduction_spin_splitting_coefficient_α_eV_Å": 0}, "ground_state": {"method": "r²SCAN+rVV10", "program": "dft", "energy_above_hull_meV_per_atom": 75, "magnetic_order": "none"}, "notes_on_the_results": {"notes": ["Without the coupling, neither edge is a threefold level that lies clear of the other bands, so no split-off energy is given."]}, "run_times": {"this_property": ["r²SCAN single point, 2 runs (12 atoms): 5 s (36 k-points) and 11 s (144 k-points) on 4 vCPUs (AMD EPYC).", "r²SCAN single point with band energies, 3 runs (12 atoms, 36 k-points): from 5 s (bands at 90 k-points) to 7 s (bands at 71 k-points) on 16 vCPUs, summing to 19 s.", "r²SCAN single point with band energies (12 atoms, 36 k-points, bands at 27 k-points): 7 s on 4 vCPUs (AMD EPYC).", "r²SCAN+SOC single point with band energies (12 atoms, 36 k-points, with a search for the band edges over many further k-points): 13 s on 16 vCPUs (AMD EPYC).", "Together these used 10 vCPU-minutes."]}}